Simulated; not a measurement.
{"formula": "CsCaInSe3", "space_group": "Cmcm", "property": "orbital make-up of the electronic states", "method": {"name": "r²SCAN+rVV10, with Löwdin's projections of the states", "program": "our DFT code", "known_error": "In our tests on 61 crystals, our DFT code and VASP agreed within 0.05 eV on a centre and 1 point on a share nine times in ten, but another choice of orbitals often changes a share by 10 to 60% of itself, and typically moves a centre by 0.1 eV, or by 0.3 for an early metal's d and 0.7 for a metal's p."}, "notes": ["Our DFT code projects the states on free atoms' orbitals, made orthogonal by Löwdin's method, and our own script averages over energy, so counts and shares are approximate.", "A shell's centre is the mean energy of the middle 80% of its filled states, over all its element's atoms, and its marks are the means around their 10% and 90% points. Its count includes its share of the bonds, so a formally empty shell has one too.", "Energies are from the valence-band top, and states are counted down to −17 eV. A shell may have gaps between its marks, so its centre is a mean and needn't be a level. Weight in a distant band can pull a mark far out, and the centre too.", "The shares of the highest filled and the lowest empty state are means over any states that are degenerate with them. Those within 0.3 eV can differ, since a flatter band nearby can outweigh that state.", "The rest of the states lies in shells that aren't named, such as most elements' outer s, or in no orbital, as between the atoms. Most metals' empty p shells aren't projected on, so their neighbours' counts and shares take in part of that weight.", "The empty d shell of Ca is projected on for the shares, and not for the counts.", "The empty d shell of Cs isn't projected on, so the other atoms' shares take in part of that weight.", "The d shell of Ca is wide enough to take in part of the neighbours' states, so its weight in the filled states can be too high.", "These states are calculated without spin–orbit coupling, which would split Cs 5p, In 5p and Se 4p.", "The remaining notes are on the crystal's structure and ground state.", "The gap in r²SCAN+rVV10 is typically 20 to 30% too narrow, by our tests."], "structure": {"cell": {"a": 4.28, "b": 16.006, "c": 11.393}, "sites": [["Cs", "4c", 0, 0.2593, 0.25], ["Ca", "4a", 0, 0, 0], ["In", "4c", 0, 0.544, 0.25], ["Se", "4c", 0, 0.9425, 0.25], ["Se", "8f", 0, 0.3773, 0.5574]], "relaxed_in": "r²SCAN+rVV10", "starting_structure": "a calculated one from the Open Quantum Materials Database"}, "values": {"filled_shells": {"Cs 5p": {"electrons_per_atom": 6.0, "centre_eV": -7.91, "lower_mark_eV": -8.2, "upper_mark_eV": -7.8}, "In 5s": {"electrons_per_atom": 1.0, "centre_eV": -5.82, "lower_mark_eV": -12.2, "upper_mark_eV": -4.5}, "In 5p": {"electrons_per_atom": 1.7, "centre_eV": null, "lower_mark_eV": null, "upper_mark_eV": -1.7}, "Se 4p": {"electrons_per_atom": 5.0, "centre_eV": -1.47, "lower_mark_eV": -3.5, "upper_mark_eV": -0.4}}, "shares_within_0.3_eV_of_the_valence_band_top_percent": {"Se 4p": 96, "Ca 3d": 1, "the rest": 3}, "shares_within_0.3_eV_of_the_conduction_band_bottom_percent": {"In 5s": 31, "Se 4p": 28, "In 5p": 8, "Ca 3d": 2, "the rest": 30}, "shares_of_the_highest_filled_state_percent": {"Se 4p": 98, "In 5p": 1, "the rest": 2}, "shares_of_the_lowest_empty_state_percent": {"In 5s": 30, "Se 4p": 23, "In 5p": 8, "Ca 3d": 2, "the rest": 37}}, "ground_state": {"method": "r²SCAN+rVV10", "program": "our DFT code", "energy_above_hull_meV_per_atom": 48, "magnetic_order": "none"}, "notes_on_the_results": {"notes": ["Part of In 5p lies far down, among the s bands, which pull its lower mark down to −11.9 eV, and can pull its centre too, which comes out at −4.81 eV, so neither is given as a value.", "The highest energy at which Cs 5p holds most of the states is −7.64 eV, and the next band begins 2.10 eV above that."]}, "run_times": {"this_property": ["Our DFT code, r²SCAN+rVV10 single point with density of states, 2 runs (12 atoms, 108 k-points, 980-point k-mesh for the density of states): 44 to 72 s each on 16 vCPUs.", "Of these, the runs added for the analysis of the shells (methods run: r²SCAN+rVV10) used 12 vCPU-minutes.", "Of these, the runs added for the analysis of the band edges (methods run: r²SCAN+rVV10) used 19 vCPU-minutes.", "A calculation may also rest on runs that weren't added for it."]}}